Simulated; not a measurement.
{"formula": "K3Ag2PbCl9", "space_group": "P-3m1", "property": "band gap", "method": {"name": "HSE06, without phonons or spin–orbit coupling, but for the values that name the coupling", "program": "dft", "known_error": "In our tests HSE06 closed several narrow gaps, of up to 0.3 eV, and an optical one of 0.75 eV. A zero can also be false where the real crystal has a lower symmetry."}, "notes": ["The calculation keeps the crystal's symmetry, so it could miss a gap that needs orbitals or charges to order, or atoms to pair."], "caution": "The crystal's structure or ground state is in some doubt; see the notes after the results.", "values": {"band_gap_eV": 0.0, "band_gap_with_spin_orbit_eV": 0.0}, "structure": {"cell": {"a": 7.287, "c": 9.132}, "sites": [["K", "1a", 0, 0, 0], ["K", "2d", "1/3", "2/3", 0.2814], ["Ag", "2d", "1/3", "2/3", 0.8409], ["Pb", "1b", 0, 0, 0.5], ["Cl", "3e", 0.5, 0, 0], ["Cl", "6i", 0.1692, 0.8308, 0.6746]], "relaxed_in": "r²SCAN+rVV10", "starting_structure": "a calculated one from the Alexandria database"}, "ground_state": {"method": "r²SCAN+rVV10", "program": "dft", "energy_above_hull_meV_per_atom": 58, "band_gap_eV": 0.0, "band_gap_with_spin_orbit_eV": 0.0, "magnetic_order": "none"}, "notes_on_the_results": {"notes": ["When HSE06 is made self-consistent with spin–orbit coupling, there is still no gap.", "The remaining notes are on the crystal's structure and ground state.", "The ground state's Fermi level lies about 1.0 eV below a gap of about 2.5 eV, with 2 holes between them for every 15 atoms.", "In our runs, under 1% of the halogen-rich crystals that began from a measured structure were metals without moments. So the real crystal may distort, split its valences or take moments, and have a gap, though HSE06 seldom opened one in such a metal's own structure."]}, "run_times": {"this_property": ["HSE06 single point with band energies (15 atoms, 36 k-points, bands at 7 k-points): 77 s on 16 vCPUs (Intel Xeon).", "HSE06 single point (15 atoms, 36 k-points): 20 s on 16 vCPUs (Intel Xeon).", "r²SCAN+SOC single point with band energies (15 atoms, 100 k-points, with a search for the band edges over many further k-points): 47 s on 16 vCPUs (Intel Xeon).", "HSE06+SOC single point with band energies (15 atoms, 36 k-points, bands at 2 k-points): 3.6 min on 32 vCPUs (Intel Xeon).", "r²SCAN single point (15 atoms, 36 k-points): 9 s on 4 vCPUs (Intel Xeon).", "r²SCAN single point (15 atoms, 288 k-points): 9 s on 16 vCPUs (Intel Xeon).", "r²SCAN single point with band energies (15 atoms, 144 k-points, bands at 74 k-points): 20 s on 16 vCPUs (Intel Xeon).", "Together these used 2.7 vCPU-hours."]}}